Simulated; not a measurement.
{"formula": "AgBiMo2O8", "space_group": "I-4", "property": "refractive index and optical absorption", "method": {"name": "r²SCAN by independent particles, moved to HSE06's gap, without excitons, local fields, phonons or spin–orbit coupling", "program": "dft", "known_error": "In our tests on 54 crystals with direct gaps over 1.2 eV, it missed the refractive index measured below the gap by 3% on average, while Abbe numbers were about a quarter too high, and absorption near the edge was often only half the measured."}, "notes": ["If p, d or f levels of Bi form a band edge, spin–orbit coupling mixes them, which can brighten a weak or forbidden transition, though not one that parity forbids, and can shrink the spread between polarisations.", "The onsets share the error of HSE06's gap. In our tests on 25 oxides of early transition metals to which it gave 2 to 4 eV, HSE06 missed the measured gap, mostly an edge of absorption, by 0.4 eV on average, and was usually too wide.", "Coordinates of k are in the reciprocal axes of the conventional cell.", "The remaining notes are on the crystal's structure and ground state.", "r²SCAN puts Cu's and Ag's filled d levels too high, so such a compound's gap is typically 0.8 to 1.5 eV too narrow, and can close.", "With spin–orbit coupling a gap in r²SCAN is usually too narrow, so it needn't be nearer the real one than the gap without."], "caution": "Some of these results are doubtful; see the notes after them.", "structure": {"cell": {"a": 5.286, "c": 11.486}, "sites": [["Ag", "2a", 0, 0, 0], ["Bi", "2c", 0, 0.5, 0.25], ["Mo", "2b", 0, 0, 0.5], ["Mo", "2d", 0, 0.5, 0.75], ["O", "8g", 0.1443, 0.238, 0.4126], ["O", "8g", 0.1559, 0.7398, 0.8319]], "relaxed_in": "r²SCAN", "starting_structure": "a calculated one from the Open Quantum Materials Database"}, "values": {"refractive_index_at_long_wavelengths": 2.34, "electronic_permittivity": 5.46, "refractive_index_at_589_nm": 2.44, "refractive_index_at_589_nm_by_polarisation": {"across c": 2.48, "along c": 2.35}, "birefringence_at_long_wavelengths": 0.1, "birefringence_at_589_nm": 0.126, "abbe_number": 17, "onset_of_direct_absorption_at_1_per_μm_eV": 3.54, "onset_above_band_gap_eV": 0.1, "onset_of_direct_absorption_at_10_per_μm_eV": 3.74, "direct_absorption_at_589_nm_per_μm": 0, "efficiency_of_an_ideal_solar_cell_0.5_μm_thick_by_direct_absorption_percent": 1.1}, "ground_state": {"method": "r²SCAN", "program": "dft", "energy_above_hull_meV_per_atom": 0, "magnetic_order": "none"}, "notes_on_the_results": {"notes": ["Every transition is moved up by 1.09 eV, which makes the least direct gap 3.54 eV, as in HSE06. The band gap in HSE06 is 3.44 eV, and without phonons nothing is absorbed between the two.", "The transition across r²SCAN's least direct gap, at a point near k = (0.05, 0.47, 0), is weak: its Kane energy 2|p|²/m is 0.19 eV, as a mean over polarisations (0.28 across c and 0.02 along c). The first transition at that point whose mean Kane energy is 1 eV or more lies 1.14 eV higher.", "Some polarisation reaches 1 per μm at 3.54 eV, and at 3.66 eV all of them do, a spread of 0.12 eV. By axis, it is first reached at 3.54 eV across c and 3.66 eV along c.", "Up to 11 eV, the mean ε₂, smoothed, has 5 peaks, of which the lowest in energy and the most prominent are 1.9 at 3.9 eV, 6.6 at 4.7 eV, 6.5 at 6.1 eV and 6.8 at 8.5 eV.", "Spin–orbit coupling, which is left out, narrows the least direct gap by 0.49 eV, and may move the onsets by as much. A solar cell's efficiency could be far from this one."]}, "run_times": {"this_property": ["HSE06 single point with band energies (12 atoms, 75 k-points, bands at 8 k-points): 25 s on 16 vCPUs (AMD EPYC).", "r²SCAN single point with independent-particle optics, 2 runs (12 atoms, 128 k-points): 17 s (1 k-point for the optics, 28 empty bands) and 3.5 min (46 empty bands) on 4 vCPUs (AMD EPYC).", "Together these used 22 vCPU-minutes."]}}